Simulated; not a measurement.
{"formula": "Ba3CaRu2O9", "space_group": "P6_3/mmc", "property": "surface energy and band edges", "of": {"face": "(1 0 -1 1)", "terminations": ["Ba2O6, with Ru at 0.30 Å beneath it as cut", "Ba, with O at 0.08 Å beneath it as cut"]}, "method": {"name": "r²SCAN on a slab", "program": "dft"}, "notes": ["The cut breaks 24.1 Ba–O (2.93 to 3.13 Å), 4.4 Ca–O (2.24 Å) and 1.1 Ru–O (1.88 Å) bonds per nm², for the two new faces together.", "The slab's two sides differ, so its energy and stress are their means, and any pair of numbers is in the order of the terminations.", "The slab is bare and stoichiometric. A learned potential (PET-OMat) chose its cut.", "The remaining notes are on the crystal's structure and ground state.", "r²SCAN can choose the wrong magnetic order, or give one to a crystal that really has none."], "caution": "Some of these results are doubtful; see the notes after them.", "values": {"mean_surface_energy_J_per_m2": null, "ionisation_energy_eV": null, "electron_affinity_eV": null}, "structure": {"cell": {"a": 5.906, "c": 14.592}, "sites": [["Ba", "2b", 0, 0, 0.25], ["Ba", "4f", "1/3", "2/3", 0.0954], ["Ca", "2a", 0, 0, 0], ["Ru", "4f", "1/3", "2/3", 0.6585], ["O", "6h", 0.5155, 0.031, 0.25], ["O", "12k", 0.1779, 0.3558, 0.5896]], "relaxed_in": "r²SCAN", "starting_structure": "a measured one from the Crystallography Open Database", "slab": {"atoms": 150, "thickness_A": 24.1, "surface_cell": {"a": 5.91, "b": 15.74, "gamma": 79.2}}}, "ground_state": {"method": "r²SCAN", "program": "dft", "energy_above_hull_meV_per_atom": 0, "magnetic_order": "antiferromagnetic"}, "notes_on_the_results": {"notes": ["As cut, the slab has an electric field inside, from a polar cut or from charge that passes between its sides, and it wasn't relaxed. Another termination of this face needn't have one. Such a field tilts a slab's levels, and makes its energy depend on its thickness. So its figures are unreliable, and none is given as a value.", "The remaining notes are on the crystal's structure and ground state.", "Without a U, the gap in r²SCAN of a compound with moments on an open d shell can be several times too narrow.", "The ground state leaves out spin–orbit coupling, which is strong on Ru, and can change or remove the moments, and with them the order and any gap."], "on_the_method": {"known_error": "None applies, since it gives no value."}}, "run_times": {"this_property": ["The learned potential PET-OMat, first guess at the structure, which DFT may not use (30 atoms): 12 s on 4 vCPUs (AMD EPYC).", "The learned potential PET-OMat, screening and relaxations of candidate slabs, 5 runs: from 63 s (at most 96 atoms, 1 face) to 17 min (at most 200 atoms, 9 faces) on 16 vCPUs, summing to 26 min.", "r²SCAN relaxation in a fixed cell, 8 runs (spin-polarised, cell with vacuum): from 90 s (60 atoms, 6 k-points, 6 steps) to 11 min (120 atoms, 3 k-points, 10 steps) on 16 vCPUs (Intel Xeon), summing to 42 min.", "r²SCAN relaxation in a fixed cell, 2 runs (14 k-points, spin-polarised, cell with vacuum): 14 min (120 atoms, 7 steps) and 22 min (180 atoms, 6 steps) on 32 vCPUs (Intel Xeon).", "r²SCAN single point, 4 runs (spin-polarised, cell with vacuum): from 17 min (120 atoms, 30 k-points) to 44 min (180 atoms, 30 k-points) on 32 vCPUs (Intel Xeon), summing to 2.1 h.", "r²SCAN single point, 20 runs (spin-polarised): from 42 s (60 atoms, 3 k-points, cell with vacuum) to 20 min (150 atoms, 8 k-points, cell with vacuum) on 16 vCPUs (Intel Xeon), summing to 1.7 h.", "r²SCAN single point, 3 runs (30 atoms, spin-polarised): from 75 s (32 k-points) to 3.9 min (40 k-points) on 4 vCPUs (Intel Xeon), summing to 8.1 min.", "HSE06 single point, 4 runs (spin-polarised): from 1.9 min (30 atoms, 32 k-points) to 14 min (60 atoms, 6 k-points, cell with vacuum) on 16 vCPUs (Intel Xeon), summing to 29 min.", "HSE06 single point (120 atoms, 4 k-points, spin-polarised, cell with vacuum): 8.3 min on 32 vCPUs (AMD EPYC).", "r²SCAN single point with band energies (30 atoms, 32 k-points, bands at 1 k-point, spin-polarised): 73 s on 4 vCPUs (Intel Xeon).", "r²SCAN single point with band energies, 3 runs (bands at 18 k-points, spin-polarised, cell with vacuum): from 6.4 min (90 atoms, 8 k-points) to 13 min (120 atoms, 15 k-points) on 16 vCPUs (Intel Xeon), summing to 28 min.", "Together these used 152 vCPU-hours.", "These runs were for 8 cuts of its faces together."]}}